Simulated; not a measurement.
{"formula": "CuAuAl2Se4", "space_group": "I-42m", "property": "lattice thermal conductivity", "of": {"temperature_K": 300}, "method": {"name": "the phonons' Boltzmann equation with three-phonon, four-phonon and isotope scattering, and wave-like tunnelling between branches, on forces from r²SCAN", "program": "The DFT code, phono3py 4.13 and FourPhonon 1.3, with our own scripts for the force constants", "known_error": "In our tests near 300 K, some in PBEsol, crystals that were too anharmonic for this method or had imaginary modes came out at 0.3 to 4 times the measured value."}, "notes": ["Cu and Au are ordered here on sites with like surroundings, over which a real sample may mix them at random. The conductivity is the ordered model's. Scattering by disorder is left out, so the disordered alloy's may be several times lower, above all where it mixes unlike masses.", "Wavevectors q are in the reciprocal axes of the conventional cell.", "The values leave out spin–orbit coupling.", "The remaining notes are on the crystal's structure and ground state.", "r²SCAN puts Cu's and Ag's filled d levels too high, so such a compound's gap is typically 0.6 to 1.1 eV too narrow, and can close."], "caution": "Some of these results are doubtful; see the notes after them.", "structure": {"cell": {"a": 5.612, "c": 11.615}, "sites": [["Cu", "2a", 0, 0, 0], ["Au", "2b", 0, 0, 0.5], ["Al", "4d", 0, 0.5, 0.25], ["Se", "8i", 0.2354, 0.2354, 0.1308]], "relaxed_in": "r²SCAN", "starting_structure": "a calculated one from the Alexandria database"}, "values": {"conductivity_W_per_m_K": null}, "ground_state": {"method": "r²SCAN", "program": "dft", "energy_above_hull_meV_per_atom": 83, "magnetic_order": "none"}, "notes_on_the_results": {"notes": ["The conductivity isn't settled, since at 300 K the calculated widths of its phonons are on average 36.0% of their frequencies, counting none as over 100%, and we trust this perturbation theory only up to 8%. The fitted force constants give no imaginary phonon.", "The solution itself came to 0.54 W/(m K), as a mean over directions. That and the figures below may be far off, and count as no values. In our tests, crystals that were too anharmonic mostly came out at 0.4 to 0.9 times their measured conductivities, but CuI at 4 times. The force constants were fitted to the forces in 140 randomly displaced supercells, with Born charges found by perturbation theory with r²SCAN.", "By direction, the solution came to 0.60 W/(m K) in the plane of a and b, and 0.41 along c.", "The heat capacity is 1.68 MJ/(m³ K). In displacements as large as classical thermal motion's, the cubic forces are 22% of the harmonic ones. The strongest bonds set that figure, which says little of a loosely held atom. Over all the modes, most of which carry little heat, the phonons' widths are on average 36.0% of their frequencies. Four-phonon collisions make 41% of the scattering of those that carry the heat.", "Half of the heat is carried by phonons below 91 cm⁻¹, and nine tenths below 346, in a spectrum that reaches 400 and whose widest gap runs from 210 to 306. Half is carried by free paths of over 1.5 nm, in modes that hold 3.1% of the heat capacity. Half is carried by phonons that are faster than 2.1 km/s, and half by those that live longer than 0.76 ps. These medians follow whichever modes still carry the heat, so more scattering can raise them.", "By frequency, 67% of the heat is carried below 100 cm⁻¹, and from there, in steps of 50 cm⁻¹, the shares are 17, 2, 0, 0, 5 and 9%. By branch, counted from the lowest at each wavevector, the first 6 carry 0, 0, 0, 5, 5 and 6%, and the other 18 together 85%.", "These are the 8 modes with the largest shares of the heat on this mesh of 1,210 wavevectors, each with its number of equivalent wavevectors, its frequency, speed and lifetime, and their joint share: branch 8 at q = (5/11, 4/11, 3/5), ×16, 80 cm⁻¹, 2.3 km/s, 1.8 ps, 1.5%; branch 8 at q = (2/11, 1/11, 3/5), ×16, 98 cm⁻¹, 3.4 km/s, 0.78 ps, 1.5%; branch 8 at q = (5/11, 3/11, 2/5), ×16, 88 cm⁻¹, 2.6 km/s, 1.3 ps, 1.4%; branch 8 at q = (5/11, 4/11, 2/5), ×16, 78 cm⁻¹, 2.3 km/s, 1.6 ps, 1.4%; branch 8 at q = (2/11, 1/11, 2/5), ×16, 91 cm⁻¹, 3.1 km/s, 0.84 ps, 1.4%; branch 8 at q = (5/11, 3/11, 3/5), ×16, 89 cm⁻¹, 2.5 km/s, 1.3 ps, 1.3%; branch 8 at q = (3/11, 1/11, 1/5), ×16, 98 cm⁻¹, 3.2 km/s, 0.73 ps, 1.3%; branch 8 at q = (3/11, 1/11, 2/5), ×16, 104 cm⁻¹, 3.3 km/s, 0.68 ps, 1.3%. The modes nearest Γ also stand for the longer waves that the mesh misses, so their shares, and those of the lowest frequencies, depend on the mesh. The four-phonon rates are sampled at random, so the lifetime and share of a mode that is scattered mostly that way can be far off.", "It would be 31% higher without four-phonon scattering, the same with one isotope of each element, and the same by relaxation times, which treat every collision as resisting the flow. Tunnelling between modes gives 64% of it, or 0.34 W/(m K), which is left out of the shares of the heat above. In grains of 100 nm, whose walls scatter every phonon, it is 0.53 W/(m K), or 98% as much. That includes 0.34 W/(m K) of tunnelling, which was calculated again with the walls' scattering added to the modes' widths. Of the heat in those grains, tunnelling aside, half is carried below 91 cm⁻¹ and nine tenths below 346, and the lowest three branches carry 0%. With tunnelling, the conductivity within such a grain is 0.59 W/(m K) along a, 0.59 along b and 0.41 along c. Tunnelling isn't calculated again for the mean values without four-phonon scattering and with one isotope of each element, but is held at 0.34 W/(m K).", "By the fitted force constants, the lowest optical mode at Γ is 21 cm⁻¹, moving the atoms mostly perpendicular to c, with 54% of its kinetic energy on Au, 34% on Se and 12% on Al; and the lowest mode of the waves that double the cell, at q = (1/2, 1/2, 0), is 9 cm⁻¹, moving the atoms mostly perpendicular to c, with 79% of its kinetic energy on Au and 15% on Se. Under 40 cm⁻¹ the fit can be off by tens of cm⁻¹, and can hide a weak instability. A mode can be low because its atoms are heavy, so these shares needn't show which atom is held most loosely.", "At 300 K its phonons are strongly damped. Heat then also shifts their frequencies, which is left out, and can change the value by a third or more.", "A separate calculation of its harmonic spectrum, by frozen waves, found no imaginary mode at its own wavevectors."]}, "run_times": {"this_property": ["Drawing of randomly displaced supercells: 1 s on 4 vCPUs (AMD EPYC).", "r²SCAN single point, 80 runs: from 5 s (32 atoms, 12 k-points) to 35 s (40 atoms, 16 k-points) on 16 vCPUs, summing to 18 min.", "r²SCAN single point, 64 runs: from 13 s (24 atoms, 9 k-points) to 52 s (40 atoms, 6 k-points) on 4 vCPUs, summing to 32 min.", "r²SCAN DFPT permittivity and Born charges with their ground state (8 atoms, 200 k-points, further k-points of its own for the field's response): 75 s on 16 vCPUs (Intel Xeon).", "phono3py and FourPhonon, phonon Boltzmann transport with three-phonon scattering and randomly sampled four-phonon processes, after a fit of force constants to given forces (8 atoms, 1,210 three-phonon q-points): 2.0 min on 16 vCPUs (AMD EPYC).", "Together these used 7.8 vCPU-hours."]}}